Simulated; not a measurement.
{"formula": "CaPt3", "space_group": "R-3m", "property": "plasma frequency and Fermi velocity", "method": {"name": "r²SCAN", "program": "The DFT code and BoltzTraP2 26.3.1", "known_error": "In our tests on 28 metals, its plasma frequencies missed the measured ones by 13% in the median and were mostly too high, most of all in the magnets Fe and FeSn, at 1.7 and 2.6 times the measured."}, "notes": ["BoltzTraP2 interpolated the bands from 290 irreducible k-points. The sums over the Fermi surface are at 300 K, without spin–orbit coupling. The plasma frequency is Drude's, unscreened. All electrons are taken to have one mean free path λ, which isn't calculated. Correlations that make electrons heavier are left out."], "structure": {"cell": {"a": 5.373, "c": 26.43}, "sites": [["Ca", "3a", 0, 0, 0], ["Ca", "6c", 0, 0, 0.1409], ["Pt", "3b", 0, 0, 0.5], ["Pt", "6c", 0, 0, 0.3322], ["Pt", "18h", 0.1653, 0.8347, 0.249]], "relaxed_in": "r²SCAN", "starting_structure": "a calculated one from the Open Quantum Materials Database"}, "values": {"plasma_frequency_eV": 3.62, "rms_fermi_velocity_1e5_m_per_s": 4.23, "resistivity_times_mean_free_path_1e-16_ohm_m2": 17.7, "lowest_plasma_frequency_eV": 2.35, "highest_plasma_frequency_eV": 4.11, "resistivity_times_mean_free_path_along_best_axis_1e-16_ohm_m2": 14.1, "resistivity_times_mean_free_path_along_worst_axis_1e-16_ohm_m2": 36.3}, "ground_state": {"method": "r²SCAN", "program": "dft", "energy_above_hull_meV_per_atom": 0, "magnetic_order": "none"}, "notes_on_the_results": {"notes": ["The plasma frequency is 4.11 eV in the ab plane and 2.35 along c, with a root mean square of 3.62. On their own k-mesh, these sums have 0.51 states per eV and atom at the Fermi level.", "The resistivity times λ is 14.1 × 10⁻¹⁶ Ω m² in the ab plane and 36.3 along c, with a harmonic mean of 17.7."]}, "run_times": {"this_property": ["r²SCAN single point with band energies (12 atoms, 242 k-points, bands at 48 k-points): 26 s on 4 vCPUs (AMD EPYC).", "r²SCAN single point with band energies, 4 runs (12 atoms, 242 k-points): from 15 s (bands at 98 k-points) to 29 s (bands at 320 k-points) on 16 vCPUs (AMD EPYC), summing to 99 s.", "BoltzTraP2, band interpolation and Boltzmann transport, 3 runs (12 atoms, 7 bands): from 3 s (48 irreducible k-points) to 5 s (290 irreducible k-points) on 4 vCPUs (AMD EPYC), summing to 12 s.", "Together these used 29 vCPU-minutes."]}}